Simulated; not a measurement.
{"formula": "GaAlBi", "space_group": "P2_1/m", "property": "plasma frequency and Fermi velocity", "method": {"name": "r²SCAN", "program": "The DFT code and BoltzTraP2 26.3.1", "known_error": "In our tests on 28 metals, its plasma frequencies missed the measured ones by 13% in the median and were mostly too high, most of all in the magnets Fe and FeSn, at 1.7 and 2.6 times the measured."}, "notes": ["BoltzTraP2 interpolated the bands from 2922 irreducible k-points. The sums over the Fermi surface are at 300 K, without spin–orbit coupling. The plasma frequency is Drude's, unscreened. All electrons are taken to have one mean free path λ, which isn't calculated. Correlations that make electrons heavier are left out."], "structure": {"cell": {"a": 5.375, "b": 4.158, "c": 6.493, "beta": 104.78}, "sites": [["Ga", "2e", 0.1522, 0.25, 0.0588], ["Al", "2e", 0.6643, 0.25, 0.1322], ["Bi", "2e", 0.2648, 0.25, 0.5187]], "relaxed_in": "r²SCAN", "starting_structure": "a calculated one from the Alexandria database"}, "values": {"plasma_frequency_eV": 6.84, "rms_fermi_velocity_1e5_m_per_s": 10.8, "resistivity_times_mean_free_path_1e-16_ohm_m2": 12.1, "lowest_plasma_frequency_eV": 5.4, "highest_plasma_frequency_eV": 8.45, "resistivity_times_mean_free_path_along_best_axis_1e-16_ohm_m2": 8.43, "resistivity_times_mean_free_path_along_worst_axis_1e-16_ohm_m2": 18.2}, "ground_state": {"method": "r²SCAN", "program": "dft", "energy_above_hull_meV_per_atom": 155, "magnetic_order": "none"}, "notes_on_the_results": {"notes": ["The plasma frequency is 8.45 eV at 5° from a, 6.32 along b and 5.40 at 5° from the normal to the ab plane, with a root mean square of 6.84. On their own k-mesh, these sums have 0.36 states per eV and atom at the Fermi level.", "The resistivity times λ is 8.43 × 10⁻¹⁶ Ω m² at 6° from a, 13.4 along b and 18.2 at 6° from the normal to the ab plane, with a harmonic mean of 12.1."]}, "run_times": {"this_property": ["r²SCAN single point with band energies (6 atoms, 300 k-points, bands at 145 k-points): 10 s on 4 vCPUs (AMD EPYC).", "r²SCAN single point with band energies, 6 runs (6 atoms, 300 k-points): from 7 s (bands at 320 k-points) to 43 s (bands at 2,922 k-points) on 16 vCPUs (AMD EPYC), summing to 90 s.", "BoltzTraP2, band interpolation and Boltzmann transport, 4 runs (6 atoms, 6 bands): from 11 s (384 irreducible k-points) to 61 s (2,922 irreducible k-points) on 4 vCPUs, summing to 99 s.", "Together these used 31 vCPU-minutes."]}}